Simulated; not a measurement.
{"material": "amorphous In₉₃Zn₇ oxide", "family": "amorphous oxide semiconductors", "design": {"base": "In", "second": "Zn", "second_percent": 7, "third": null, "third_percent": 0, "fourth": null, "fourth_percent": 0}, "nominal_atomic_percent": {"In": 37.73, "O": 59.43, "Zn": 2.84}, "method": "The learned potential PET-MAD-S 1.6 cooled 6 melts of about 101 atoms (starting temperature 3300 to 3500 K) at 75 to 220 K/ps, with its pressure corrected to DFT's, to 45% of their starting temperature, and then to 300 K in a few ps. r²SCAN+rVV10 then relaxed each glass's atoms and volume at 0 K. Springs kept the hot anions from pairing. So fast a quench leaves more disorder than a real glass has, and the composition may really crystallise or unmix. VASP then calculated the cells in r²SCAN+rVV10 at one k-point, without spin. A cell counts as relaxed if no force is over 0.15 eV/Å. A learned potential proposes how the ions follow a strain or a field, and directions in which it slides are pinned. That can leave one cell's modulus a fifth too high. The moduli are Voigt's averages, an upper bound. Neighbours are counted within 1.32 times the cation's usual distance to its three nearest anions, and their means are over the cations. The mean bond length averages each kind of bond's median. The formation energy is from the elements' crystals and molecules, whose runs had their own cutoff and k-meshes, with no correction. The electrons' responses are plain r²SCAN's. ε∞ is from our DFT code, by perturbation theory on a 3×3×3 mesh, with the cells as VASP had relaxed them. The ions' part of κ is VASP's, with Born charges from a finite field at one k-point. The spectrum is VASP's, of independent electrons on a 3×3×3 mesh, with the empty bands raised by HSE06's shift. Tauc's line is fitted where α is 30,000 to 200,000 per cm, and no gap is given where it ends well below the cells' lowest transitions. The index is at 633 nm, from our DFT code's ε∞, with that spectrum's dispersion.", "check_against_measurements": {"summary": "Against measurements on dense films and bulk glasses of oxides and oxynitrides, this method's mean error, and its root-mean-square error in a change, were: density 1% low and 5% (45 cases); Young's modulus 18% low and 21% (29 cases); index 1% high and 3% (34 cases); dielectric constant κ 3% low and 37% (76 cases); Tauc gap 13% low and 23% (31 cases, and 1 with no value). Over amorphous materials of all sorts, they were 1% high and 2% for 50 bond lengths, and 1% high and 13% for 53 coordination numbers. No formation energy or thermal conductivity was compared. Those cases had ε∞ from VASP's finite field at one k-point, so the index and κ with our DFT code's ε∞ haven't been compared with measurements.", "properties": {"density": {"bar": "met", "least_change_taken_as_resolved": "12%"}, "Young's modulus": {"bar": "missed, with an error in a change of 21% (23% among films), against a bar of 11% and 64% for predicting no change", "least_change_taken_as_resolved": "26%"}, "refractive index": {"bar": "missed, with an error in a change of 4.1% among films, against a bar of 3.5% and 19% for predicting no change", "least_change_taken_as_resolved": "7%"}, "dielectric constant κ": {"bar": "missed, with an error in a change of 37% (45% among films), against a bar of 15% and 90% for predicting no change", "least_change_taken_as_resolved": "57%"}, "mean bond length": {"bar": "missed, with an error in a change of 2.7% among films, against a bar of 2% and 22% for predicting no change", "least_change_taken_as_resolved": "4%"}, "mean coordination number": {"bar": "missed, with an error in a change of 13% (15% among films), against a bar of 10% and 69% for predicting no change", "least_change_taken_as_resolved": "17%"}}}, "density_g_per_cm3": {"mean": 6.777, "standard_error": 0.048, "cells": 6}, "youngs_modulus_gpa": {"mean": 105.529, "standard_error": 4.773, "cells": 6}, "refractive_index": {"mean": 2.222, "standard_error": 0.009, "cells": 4}, "static_dielectric_constant": {"mean": 15.787, "standard_error": 0.446, "cells": 4}, "mean_coordination": {"mean": 5.49, "standard_error": 0.064, "cells": 6}, "mean_bond_length_angstrom": {"mean": 2.152, "standard_error": 0.003, "cells": 6}, "formation_energy_ev_per_atom": {"mean": -1.756, "standard_error": 0.005, "cells": 6}, "reuss_lower_bound_on_youngs_modulus_gpa": 88.41, "neighbours": {"In": {"O": {"number": 5.57, "median_distance_angstrom": 2.161}}, "O": {"In": {"number": 3.538, "median_distance_angstrom": 2.161}, "Zn": {"number": 0.209, "median_distance_angstrom": 1.997}}, "Zn": {"O": {"number": 4.412, "median_distance_angstrom": 1.997}}}, "notes_on_the_results": {"remarks": ["3 of the 6 melts showed Bragg peaks at first, and ended amorphous only when cooled again, faster.", "HSE06's highest filled and lowest empty levels at Γ, which may be a defect's, lie 1.83, 1.89, 1.89, 2.08 eV apart in the cells. It puts the six levels on each side of the gap 1.06 eV further apart, on average, than r²SCAN does.", "No Tauc gap is given, since the fitted line ends below the cells' lowest transitions.", "The cells' own indices are 2.215, 2.243, 2.202, 2.226, and those cells' mean density is 6.784 g/cm³.", "These cells' mean spectrum absorbs at the index's wavelength (α is about 2,000 cm⁻¹), so that figure is the real part."]}, "run_times": ["melt and quench on the learned potential PET-MAD-S 1.6, 4 runs (99 to 101 atoms): 9,926 to 15,269 s each on 4 vCPUs (AMD EPYC).", "melt and quench on the learned potential PET-MAD-S 1.6 (101 atoms): 4,643 s on 16 vCPUs (AMD EPYC).", "r²SCAN response to a field in our DFT code, 4 runs (101 atoms): 33 to 49 s each on one H100."]}